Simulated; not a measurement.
{"formula": "Hg2TeSe", "space_group": "I-42d", "property": "surface energy and work function", "of": {"face": "(1 1 0)", "termination": "Hg, with TeSe at 0.09 Å beneath it as cut"}, "method": {"name": "r²SCAN+rVV10 on a slab", "program": "dft"}, "notes": ["The cut breaks 3.5 Hg–Se (2.67 Å) and 3.5 Hg–Te (2.82 Å) bonds per nm², for the two new faces together.", "The slab is bare and stoichiometric. A learned potential (PET-OMat) chose its cut and starting positions, from which r²SCAN+rVV10 relaxed it.", "The values leave out spin–orbit coupling."], "caution": "Some of these results are doubtful; see the notes after them.", "values": {"surface_energy_J_per_m2": null, "work_function_eV": null}, "structure": {"cell": {"a": 6.335, "c": 12.662}, "sites": [["Hg", "8d", 0.2696, 0.25, 0.125], ["Te", "4a", 0, 0, 0], ["Se", "4b", 0, 0, 0.5]], "relaxed_in": "r²SCAN+rVV10", "starting_structure": "a calculated one from the Alexandria database", "slab": {"atoms": 24, "thickness_A": 13.4, "surface_cell": {"a": 7.76, "b": 7.76, "gamma": 109.4}}}, "ground_state": {"method": "r²SCAN+rVV10", "program": "dft", "energy_above_hull_meV_per_atom": 17, "magnetic_order": "none"}, "notes_on_the_results": {"notes": ["More than 3.5 Å below the face, neighbouring atoms move 0.8 Å against each other as the slab relaxes, so it may no longer be a piece of this crystal. So its figures are unreliable, and none is given as a value.", "The remaining notes are on the crystal's structure and ground state.", "The ground state's bands, in r²SCAN+rVV10, touch or overlap only slightly, and that functional can close a real gap."], "on_the_method": {"known_error": "None applies, since it gives no value."}}, "run_times": {"this_property": ["The learned potential PET-OMat, first guess at the structure, which DFT may not use (8 atoms): 7 s on 4 vCPUs (Intel Xeon).", "The learned potential PET-OMat, screening and relaxations of candidate slabs, 3 runs (at most 112 atoms): from 35 s (1 face) to 4.5 min (13 faces) on 16 vCPUs, summing to 6.2 min.", "r²SCAN+rVV10 relaxation in a fixed cell, 4 runs (cell with vacuum): from 70 s (16 atoms, 36 k-points, 10 steps) to 4.5 min (48 atoms, 18 k-points, 8 steps) on 16 vCPUs (AMD EPYC), summing to 10 min.", "r²SCAN+rVV10 single point, 7 runs: from 28 s (8 atoms, 735 k-points) to 2.4 min (48 atoms, 36 k-points, cell with vacuum) on 16 vCPUs (AMD EPYC), summing to 8.6 min.", "Together these used 6.8 vCPU-hours.", "These runs were for 4 cuts of its faces together."]}}